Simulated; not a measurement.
{"material": "amorphous SiO₂/largely crystalline HfO₂ with an oxide layer of 50% Mg and 50% W", "family": "dipole layers between amorphous silica and largely crystalline hafnia", "design": {"dopant": "Mg", "codopant": "W", "share": 50}, "added_cations_1e14_per_cm2": {"Mg": 3.63, "W": 3.63}, "method": "Learned potentials made this structure. NEP89 quenched the two films, and PET-MAD relaxed them, and then, with every mass set to 25 u, melted the middle of the stack at 5000 K, held it at 3200 K for 4.5 ps, cooled it to 1400 K in 9 ps and then to 100 K, and relaxed it. r²SCAN at 500 eV (PAW, Γ point, dipole correction) then relaxed it for up to 12 steps, towards 0.12 eV/Å. Atoms tagged 0 stayed where the potentials put them, and those tagged 2 moved as one body. The undoped stacks' and crystalline oxides' values were calculated beforehand in the DFT code, with the same PAW files. A threshold shift is the vacuum step of a blank, which is the same stack with a layer of HfO₂, less this stack's.", "check_against_measurements": "This method missed its check: for six elements, differences between mean shifts were 0.32 V off, where 0.25 was allowed and predicting no change gives 0.44. That supports a large change's direction, and not its size. The other quantities are unchecked. No measured shift was compared for W.", "limits": "There is no silicon channel, gate metal or fixed charge, and the layer was put at the interface by hand. The potentials have no explicit long-range electrostatics. PET-MAD's energies favour large dipoles more than r²SCAN's do, so it probably exaggerates differences between layers. The slab's free faces can set its gap. The melt's height is fixed by an assumed volume for each oxide, which the added thickness mostly repeats.", "note": "This is one small glass. Its step scatters from glass to glass by 0.6 to 1.2 V, depending on the layer, so only the mean of many is a prediction. A state's shares are as the DFT code divides it among the atoms, and another division would give other shares.", "zero_of_the_shifts": "The blank only adds HfO₂ to HfO₂, which should shift nothing, yet its vacuum step lies 0.26 ± 0.05 V from that of the stack with no layer, for an unknown cause. So the zero of these shifts is unsure by about that much, and those from the blank were mostly more negative than the measured ones. This layer's mean shift is negative from the blank and positive from the stack with no layer, so the calculation doesn't show which way it moves a threshold.", "threshold_shift_of_all_cells_V": {"mean": -0.218, "standard_error": 0.084, "cells": 128, "mean_from_the_stack_with_no_layer": 0.047}, "r2SCAN": {"vacuum_step_hafnia_less_silica_eV": -1.174, "slab_gap_eV": 3.098, "highest_filled_state_shares": {"Si": 0.03, "O": 0.95, "Hf": 0.0, "Mg": 0.02, "W": 0.0}, "lowest_empty_state_shares": {"Si": 0.02, "O": 0.38, "Hf": 0.01, "Mg": 0.0, "W": 0.58}, "threshold_shift_V": -0.299, "largest_force_left_eV_per_angstrom": 0.084, "dopants": {"Mg": {"effective_coordination_number": 4.15, "oxygen_bond_angstrom": 2.003, "share_of_its_oxygens_on_Si": 0.47, "share_of_its_oxygens_on_Hf": 0.4}, "W": {"effective_coordination_number": 4.39, "oxygen_bond_angstrom": 1.819, "share_of_its_oxygens_on_Si": 0.35, "share_of_its_oxygens_on_Hf": 0.29}}, "Si_O_Si_bridges": 41, "oxygens_on_one_Si": 14, "O_O_bonds": 0}, "structure_from_the_learned_potentials": {"cell_angstrom": [10.5, 10.5, 29.0], "elements": "Si Si O O O O O Si O O Si O O O Si O O O Si O O Si Si O O O O Si O O O O Si O Si O Si O Si O O O O O Si O Si Si Si O O Si Si O O O O O O Si O O O O O Si O Si Si O Si O O O O Hf O Hf Hf Hf O O O O O O Hf Hf Hf O O O Hf Hf Hf O O O O O Hf O O O O Hf Hf O O Hf O Hf O O O Hf Hf O O O Hf Hf O O Hf O Hf Hf O Hf O Hf O O O O O O O O O O O O O O O Mg O O O O O O Mg O O O O O Mg O W W Mg W W O", "tags": "000111010100000011001001000110110001111011011111100000000101101100010110222122122112112112122112112122221111222212121212121111222122111111112222111111111111111111111111", "positions_angstrom": [[7.484, 8.54, 5.972], [7.099, 0.85, 5.96], [1.597, 6.34, 5.63], [6.069, 1.264, 11.798], [3.831, 4.216, 9.448], [8.37, 8.023, 10.292], [4.735, 9.194, 8.638], [1.363, 8.055, 10.821], [6.748, 2.186, 5.094], [8.442, 0.172, 11.068], [2.865, 2.581, 6.097], [6.34, 3.605, 7.205], [8.898, 7.745, 6.019], [1.711, 3.65, 5.66], [1.023, 4.974, 6.271], [5.766, 0.5, 6.86], [1.152, 7.902, 14.863], [7.609, 2.74, 10.422], [5.43, 6.338, 5.736], [4.28, 2.982, 5.457], [9.444, 6.004, 17.313], [6.027, 9.98, 8.111], [9.657, 0.68, 7.791], [0.816, 2.654, 13.703], [5.428, 6.012, 7.351], [2.886, 7.628, 7.586], [1.308, 4.886, 7.873], [2.47, 4.024, 16.644], [10.04, 4.559, 9.532], [9.919, 5.189, 6.079], [6.601, 0.407, 9.318], [8.171, 5.422, 11.333], [6.574, 5.019, 7.987], [10.076, 2.051, 8.585], [5.82, 3.424, 5.664], [1.639, 2.898, 9.892], [7.18, 1.13, 10.656], [4.195, 9.982, 11.908], [8.101, 7.079, 11.628], [6.456, 7.503, 5.306], [3.901, 1.745, 10.354], [10.057, 2.663, 11.294], [7.07, 8.876, 7.52], [1.606, 7.659, 12.364], [7.194, 4.244, 10.861], [6.387, 4.899, 9.573], [10.219, 3.277, 12.782], [4.419, 1.037, 11.846], [9.177, 9.434, 10.264], [3.097, 2.569, 7.696], [2.08, 8.963, 5.5], [1.762, 10.338, 6.331], [2.645, 7.499, 5.982], [8.332, 1.097, 6.98], [2.472, 10.2, 7.775], [7.482, 9.965, 5.16], [10.321, 6.966, 8.03], [1.15, 6.567, 10.15], [4.007, 6.961, 5.292], [0.47, 5.771, 8.95], [2.569, 8.715, 9.982], [2.395, 1.121, 5.576], [9.362, 9.943, 8.748], [5.869, 4.242, 11.858], [0.201, 0.15, 6.66], [9.241, 6.435, 6.909], [7.943, 5.784, 7.6], [0.038, 3.021, 9.796], [3.154, 8.936, 8.508], [0.171, 9.146, 10.796], [3.115, 2.713, 9.311], [5.884, 4.93, 5.008], [5.667, 4.174, 21.976], [5.669, 7.675, 21.969], [8.194, 0.681, 22.17], [0.429, 7.674, 19.919], [8.191, 7.679, 22.167], [4.41, 0.674, 23.553], [5.566, 0.782, 19.885], [9.66, 4.177, 23.565], [2.94, 7.671, 22.16], [3.669, 0.993, 16.878], [1.414, 2.894, 17.2], [0.42, 0.687, 21.972], [3.26, 3.543, 15.349], [1.585, 2.103, 20.171], [4.412, 4.172, 23.558], [7.942, 2.502, 18.471], [10.377, 7.512, 16.456], [5.7, 2.426, 23.933], [8.42, 0.615, 14.844], [0.416, 4.175, 21.982], [9.66, 7.678, 23.554], [3.018, 9.671, 17.642], [8.221, 5.702, 18.851], [3.261, 2.42, 23.988], [1.553, 9.376, 20.395], [6.234, 2.303, 15.063], [0.452, 9.429, 23.916], [9.535, 9.232, 19.793], [1.828, 9.425, 22.449], [0.418, 7.673, 21.971], [2.944, 0.678, 22.162], [3.261, 9.422, 23.974], [9.444, 6.438, 20.102], [0.371, 0.47, 19.853], [5.41, 4.2, 19.852], [6.739, 0.686, 18.209], [8.51, 5.933, 23.986], [9.664, 0.679, 23.556], [5.671, 0.685, 21.974], [1.824, 2.425, 22.462], [8.684, 3.176, 13.453], [5.7, 9.426, 23.92], [6.77, 5.877, 20.374], [7.076, 5.927, 22.458], [2.785, 2.009, 18.55], [8.192, 4.178, 22.179], [3.11, 4.605, 12.07], [3.262, 5.928, 23.984], [5.646, 7.592, 19.797], [7.079, 9.429, 22.457], [9.248, 3.895, 18.912], [2.065, 5.791, 14.164], [8.106, 9.574, 18.477], [6.906, 2.449, 20.29], [4.409, 7.672, 23.548], [1.824, 5.922, 22.461], [8.513, 9.428, 23.985], [2.898, 6.283, 18.37], [0.45, 5.929, 23.932], [7.076, 2.429, 22.464], [3.864, 0.106, 19.251], [6.669, 4.207, 18.31], [9.214, 0.987, 18.791], [9.151, 8.938, 16.927], [3.453, 4.139, 17.999], [6.586, 9.46, 20.243], [4.403, 5.902, 19.709], [4.372, 2.501, 19.805], [8.512, 2.427, 23.992], [5.7, 5.926, 23.925], [0.452, 2.424, 23.935], [2.94, 4.174, 22.176], [3.861, 1.873, 13.136], [1.381, 7.868, 17.91], [9.502, 7.294, 12.466], [5.028, 8.291, 12.077], [9.784, 6.333, 14.833], [3.244, 8.951, 15.764], [7.157, 7.635, 18.474], [4.062, 8.061, 18.535], [3.794, 6.414, 16.312], [8.685, 2.921, 16.475], [10.355, 4.169, 17.302], [4.418, 6.732, 10.848], [4.264, 7.428, 13.684], [1.525, 5.36, 16.882], [6.765, 7.529, 12.292], [1.814, 6.199, 20.06], [4.276, 1.819, 15.157], [1.462, 0.326, 18.169], [4.396, 5.007, 10.995], [7.988, 2.253, 14.917], [2.58, 3.371, 13.527], [0.416, 6.526, 13.446], [3.085, 7.299, 14.946], [0.105, 4.893, 12.646]]}, "structure_after_r2SCAN": {"cell_angstrom": [10.5, 10.5, 29.0], "elements": "Si Si O O O O O Si O O Si O O O Si O O O Si O O Si Si O O O O Si O O O O Si O Si O Si O Si O O O O O Si O Si Si Si O O Si Si O O O O O O Si O O O O O Si O Si Si O Si O O O O Hf O Hf Hf Hf O O O O O O Hf Hf Hf O O O Hf Hf Hf O O O O O Hf O O O O Hf Hf O O Hf O Hf O O O Hf Hf O O O Hf Hf O O Hf O Hf Hf O Hf O Hf O O O O O O O O O O O O O O O Mg O O O O O O Mg O O O O O Mg O W W Mg W W O", "tags": "000111010100000011001001000110110001111011011111100000000101101100010110222122122112112112122112112122221111222212121212121111222122111111112222111111111111111111111111", "positions_angstrom": [[7.484, 8.54, 5.972], [7.099, 0.85, 5.96], [1.597, 6.34, 5.63], [6.062, 1.245, 11.778], [3.903, 4.124, 9.462], [8.402, 8.012, 10.316], [4.735, 9.194, 8.638], [1.381, 8.032, 10.855], [6.748, 2.186, 5.094], [8.445, 0.156, 11.074], [2.865, 2.581, 6.097], [6.34, 3.605, 7.205], [8.898, 7.745, 6.019], [1.711, 3.65, 5.66], [1.023, 4.974, 6.271], [5.766, 0.5, 6.86], [1.207, 7.565, 14.954], [7.628, 2.718, 10.424], [5.43, 6.338, 5.736], [4.28, 2.982, 5.457], [9.356, 5.45, 17.162], [6.027, 9.98, 8.111], [9.657, 0.68, 7.791], [0.79, 2.584, 13.75], [5.428, 6.012, 7.351], [2.886, 7.628, 7.586], [1.308, 4.886, 7.873], [2.438, 3.621, 16.674], [10.058, 4.538, 9.54], [9.919, 5.189, 6.079], [6.616, 0.409, 9.303], [8.199, 5.406, 11.299], [6.574, 5.019, 7.987], [10.076, 2.051, 8.585], [5.82, 3.424, 5.664], [1.662, 2.884, 9.886], [7.188, 1.113, 10.65], [4.29, 9.853, 11.882], [8.139, 7.046, 11.638], [6.456, 7.503, 5.306], [3.881, 1.622, 10.328], [10.086, 2.59, 11.292], [7.07, 8.876, 7.52], [1.645, 7.589, 12.393], [7.22, 4.226, 10.854], [6.403, 4.877, 9.57], [10.211, 3.186, 12.793], [4.425, 0.922, 11.819], [9.206, 9.427, 10.286], [3.097, 2.569, 7.696], [2.08, 8.963, 5.5], [1.762, 10.338, 6.331], [2.645, 7.499, 5.982], [8.332, 1.097, 6.98], [2.472, 10.2, 7.775], [7.482, 9.965, 5.16], [10.321, 6.966, 8.03], [1.143, 6.557, 10.16], [4.007, 6.961, 5.292], [0.468, 5.765, 8.956], [2.561, 8.699, 9.98], [2.395, 1.121, 5.576], [9.394, 9.947, 8.77], [5.916, 4.211, 11.872], [0.201, 0.15, 6.66], [9.241, 6.435, 6.909], [7.943, 5.784, 7.6], [0.062, 3.001, 9.803], [3.154, 8.936, 8.508], [0.19, 9.13, 10.845], [3.134, 2.652, 9.316], [5.884, 4.93, 5.008], [5.752, 3.688, 22.034], [5.755, 7.189, 22.028], [8.28, 0.195, 22.229], [0.532, 7.23, 19.983], [8.277, 7.193, 22.226], [4.496, 0.189, 23.612], [5.638, 0.316, 19.934], [9.746, 3.691, 23.624], [3.026, 7.186, 22.219], [3.698, 0.587, 16.911], [1.421, 2.453, 17.21], [0.505, 0.202, 22.03], [3.256, 3.198, 15.381], [1.677, 1.633, 20.231], [4.497, 3.687, 23.617], [8.0, 2.007, 18.481], [10.43, 6.987, 16.53], [5.786, 1.941, 23.992], [8.469, 0.308, 14.522], [0.501, 3.689, 22.041], [9.746, 7.192, 23.612], [3.068, 9.231, 17.709], [8.263, 5.223, 18.807], [3.346, 1.935, 24.046], [1.661, 8.924, 20.446], [6.235, 1.888, 14.982], [0.537, 8.944, 23.975], [9.618, 8.779, 19.905], [1.914, 8.94, 22.507], [0.504, 7.188, 22.03], [3.03, 0.192, 22.221], [3.347, 8.937, 24.033], [9.534, 6.007, 19.976], [0.452, 0.014, 19.919], [5.523, 3.723, 19.931], [6.807, 0.188, 18.263], [8.596, 5.447, 24.045], [9.749, 0.193, 23.615], [5.756, 0.199, 22.032], [1.91, 1.939, 22.52], [8.677, 3.029, 13.463], [5.785, 8.94, 23.979], [6.876, 5.401, 20.418], [7.162, 5.441, 22.517], [2.834, 1.588, 18.564], [8.277, 3.692, 22.238], [3.148, 4.432, 12.065], [3.347, 5.442, 24.043], [5.72, 7.109, 19.845], [7.164, 8.944, 22.516], [9.298, 3.413, 18.881], [2.082, 5.528, 14.11], [8.19, 9.092, 18.581], [6.989, 1.968, 20.335], [4.494, 7.186, 23.607], [1.909, 5.436, 22.52], [8.598, 8.942, 24.044], [2.964, 5.829, 18.432], [0.536, 5.444, 23.991], [7.162, 1.943, 22.522], [3.94, -0.334, 19.279], [6.724, 3.712, 18.347], [9.275, 0.515, 18.876], [9.256, 8.427, 17.06], [3.414, 3.722, 18.02], [6.659, 8.979, 20.301], [4.5, 5.41, 19.718], [4.464, 2.054, 19.78], [8.598, 1.942, 24.051], [5.785, 5.44, 23.984], [0.538, 1.939, 23.994], [3.026, 3.688, 22.234], [3.82, 1.698, 13.116], [1.441, 7.397, 17.992], [9.552, 7.228, 12.467], [5.036, 8.14, 12.169], [9.757, 6.131, 14.759], [3.315, 8.553, 15.822], [7.202, 7.162, 18.512], [4.121, 7.596, 18.596], [3.819, 5.978, 16.33], [8.669, 2.376, 16.447], [10.324, 3.658, 17.221], [4.39, 6.656, 10.886], [4.355, 7.1, 13.743], [1.485, 4.954, 16.876], [6.811, 7.476, 12.325], [1.905, 5.736, 20.131], [4.245, 1.477, 15.149], [1.514, -0.115, 18.221], [4.421, 4.925, 11.019], [7.987, 1.907, 14.806], [2.588, 3.231, 13.556], [0.433, 6.409, 13.432], [3.151, 6.92, 14.986], [0.094, 4.796, 12.592]]}, "run_times": ["melt and quench of 2 cells with the learned potential PET-MAD, 64 runs (168 atoms): 2,163 to 6,279 s each on 4 vCPUs (AMD EPYC, Intel Xeon).", "r²SCAN relaxation, 128 runs (168 atoms): 108 to 1,215 s each on 16 vCPUs (AMD EPYC, Intel Xeon).", "HSE06 single point, 4 runs (168 atoms): 489 to 774 s each on 16 vCPUs (AMD EPYC)."]}